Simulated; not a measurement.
{"material": "amorphous SiSnO₄ on Ga₂AsSb", "family": "amorphous insulators on silicon, germanium and other cubic channels", "design": {"channel": "Ga2AsSb", "host": "Sn", "guest": "Si", "share": 0.5, "nitrogen": 0}, "what": "one periodic stack of amorphous SiSnO₄ and Ga₂AsSb(001), with two interfaces", "formula": "Ga48Sn26As20O116Sb20Si26", "method": "A stack is periodic, with two abrupt interfaces on Ga₂AsSb(001), and has no native oxide, interlayer, hydrogen or fixed charge. Both of the channel's faces end in Ga. The insulator has just enough extra anions to take the electrons of the faces' cut bonds. The channel is an unstrained, ordered cell of eight atoms, and not a random alloy. The insulator was melted and quenched between the faces by the learned potential PET-MAD, with every mass set to 25 u, under restraints that keep the channel whole, its back bonds free of anions, the anions apart and the film unpolarised. Then r²SCAN relaxed it for up to about eight steps at one k-point, with the channel's inner planes held, and lined up the two sides by the potentials at their atoms. The insulator's edges are medians over 6 cells of the glass alone, which PET-MAD quenched and r²SCAN relaxed. They are from PBE0 with 1/ε∞ of exact exchange, in one snapshot of PET-MAD's zero-point and 300 K vibrations. The channel's edges are HSE06's at r²SCAN's lattice, with the valence edge raised as spin–orbit coupling raises r²SCAN's. The code is our DFT code, but for the channel's lattice and spin–orbit shift and the glass's ε∞, which are VASP's.", "check_against_measurements": {"summary": "This method failed its check, against internal photoemission from one group on 12 channels and photoemission from seven groups on silicon. Between channels, a change in the insulator's conduction edge over the channel's valence edge was 0.68 eV off (root mean square), where 0.5 was allowed and predicting no change gives 0.70. A change of insulator was 0.69 eV off for electrons, against 0.64, and 0.87 for holes, against 0.92. Without silica, both were about twice as far off as predicting no change. Against internal photoemission, the conduction edges of insulators other than silica lay 0.5 eV too low on silicon, on average, and 0.5 eV too high on germanium. Barriers for holes were 0.7 eV too high on average, and Al₂O₃'s and HfO₂'s on silicon 0.9 to 2.3 eV too high. Nine of the alloy channels weren't compared, SiGe among them. The channel's gap, which the barrier for electrons subtracts, is unchecked, as are the density, the permittivity and the bonds.", "properties": {}}, "caveats": ["The potential feels no long-range field, and it sets where the ions near the interface end up, and so the interface's dipole. Melting eight pairs again in r²SCAN moved their mean barriers by up to 0.7 eV, and the standard errors leave that out.", "A stack has a gap if r²SCAN gives it over 0.3 eV at its one k-point. The others are averaged in, and the mean is unsound if they are the majority.", "By our own rule, a cell is partly crystallised if its cations' strongest Bragg peak is over half a perfect crystal's. Glassy ones have 0.15 to 0.4 of it, and some lie between.", "The hybrid's gaps of these glasses can miss those of real films by about 2 eV either way. Silica's is 9.9 eV against a measured 8.9 (Afanas'ev and Stesmans, 2000)."], "this_stack": {"electron_barrier_ev": null, "hole_barrier_ev": null, "r2scan_gap_at_one_k_point_ev": 0.022}, "mean_of_all_stacks": {"electron_barrier_ev": null, "hole_barrier_ev": null, "percent_with_a_gap": 10.0}, "partly_crystallised": false, "strongest_bragg_peak_of_the_cations": 0.178, "mean_atom_of_the_channel_faces": {"bonds_to_insulator_anions": 2.062, "bonds_to_insulator_cations": 0.062, "bonds_along_the_face": 0.0, "share_with_under_four_bonds": 0.0}, "largest_force_left_ev_angstrom": 0.187, "quench_ps": 14.1, "structure_from_learned_potential": {"lattice_angstrom": [[11.814, 0.0, 0.0], [0.0, 11.814, 0.0], [0.0, 0.0, 35.253]], "sites_fractional": [["Ga", 0.9964, 0.9615, 0.4196], ["Ga", 0.2714, 0.2956, 0.4213], ["Ga", 0.0176, 0.5047, 0.4265], ["Ga", 0.3048, 0.8041, 0.4228], ["Ga", 0.505, 0.004, 0.415], ["Ga", 0.6947, 0.2162, 0.42], ["Ga", 0.4867, 0.473, 0.4083], ["Ga", 0.7065, 0.7077, 0.4129], ["As", 0.1229, 0.38, 0.3789], ["Sb", 0.3649, 0.1341, 0.3775], ["As", 0.1382, 0.8726, 0.3778], ["Sb", 0.3718, 0.6349, 0.3768], ["As", 0.6221, 0.3594, 0.3722], ["Sb", 0.8701, 0.1173, 0.383], ["As", 0.6218, 0.8678, 0.3755], ["Sb", 0.8836, 0.6214, 0.3783], ["Ga", 0.0051, 0.2467, 0.3389], ["Ga", 0.2396, 0.0036, 0.336], ["Ga", 0.0155, 0.7511, 0.3366], ["Ga", 0.237, 0.5029, 0.3365], ["Ga", 0.5029, 0.2406, 0.3334], ["Ga", 0.7434, 0.9982, 0.3368], ["Ga", 0.5083, 0.7479, 0.3339], ["Ga", 0.7444, 0.4969, 0.3361], ["As", 0.125, 0.125, 0.2932], ["Sb", 0.375, 0.375, 0.2932], ["As", 0.125, 0.625, 0.2932], ["Sb", 0.375, 0.875, 0.2932], ["As", 0.625, 0.125, 0.2932], ["Sb", 0.875, 0.375, 0.2932], ["As", 0.625, 0.625, 0.2932], ["Sb", 0.875, 0.875, 0.2932], ["Ga", 0.0087, 0.0, 0.2513], ["Ga", 0.2413, 0.25, 0.2513], ["Ga", 0.0087, 0.5, 0.2513], ["Ga", 0.2413, 0.75, 0.2513], ["Ga", 0.5087, 0.0, 0.2513], ["Ga", 0.7413, 0.25, 0.2513], ["Ga", 0.5087, 0.5, 0.2513], ["Ga", 0.7413, 0.75, 0.2513], ["As", 0.125, 0.375, 0.2094], ["Sb", 0.375, 0.125, 0.2094], ["As", 0.125, 0.875, 0.2094], ["Sb", 0.375, 0.625, 0.2094], ["As", 0.625, 0.375, 0.2094], ["Sb", 0.875, 0.125, 0.2094], ["As", 0.625, 0.875, 0.2094], ["Sb", 0.875, 0.625, 0.2094], ["Ga", 0.0087, 0.25, 0.1676], ["Ga", 0.2413, 0.0, 0.1676], ["Ga", 0.0087, 0.75, 0.1676], ["Ga", 0.2413, 0.5, 0.1676], ["Ga", 0.5087, 0.25, 0.1676], ["Ga", 0.7413, 0.0, 0.1676], ["Ga", 0.5087, 0.75, 0.1676], ["Ga", 0.7413, 0.5, 0.1676], ["As", 0.125, 0.125, 0.1257], ["Sb", 0.375, 0.375, 0.1257], ["As", 0.125, 0.625, 0.1257], ["Sb", 0.375, 0.875, 0.1257], ["As", 0.625, 0.125, 0.1257], ["Sb", 0.875, 0.375, 0.1257], ["As", 0.625, 0.625, 0.1257], ["Sb", 0.875, 0.875, 0.1257], ["Ga", 0.0113, 0.0028, 0.0838], ["Ga", 0.2443, 0.2487, 0.0813], ["Ga", 0.0122, 0.4997, 0.0829], ["Ga", 0.2463, 0.7447, 0.0833], ["Ga", 0.5111, 0.0025, 0.0827], ["Ga", 0.7406, 0.2494, 0.0827], ["Ga", 0.5105, 0.5003, 0.0812], ["Ga", 0.7405, 0.7489, 0.0826], ["As", 0.1326, 0.3805, 0.041], ["Sb", 0.3827, 0.1253, 0.0385], ["As", 0.1431, 0.887, 0.0469], ["Sb", 0.3779, 0.6245, 0.0382], ["As", 0.6267, 0.37, 0.0403], ["Sb", 0.8759, 0.1253, 0.0414], ["As", 0.6355, 0.888, 0.0415], ["Sb", 0.8708, 0.6171, 0.0432], ["Ga", 0.0304, 0.2351, 0.0036], ["Ga", 0.262, 0.989, 0.996], ["Ga", 0.0105, 0.7651, 0.0153], ["Ga", 0.2663, 0.4784, 0.9941], ["Ga", 0.5308, 0.2318, 0.995], ["Ga", 0.7377, 0.0269, 0.993], ["Ga", 0.4948, 0.7862, 0.004], ["Ga", 0.7541, 0.4794, 0.9975], ["Si", 0.0839, 0.891, 0.6781], ["O", 0.6639, 0.5865, 0.9771], ["Si", 0.8844, 0.3505, 0.7749], ["O", 0.3758, 0.6357, 0.5723], ["Sn", 0.7384, 0.5106, 0.84], ["O", 0.9018, 0.4542, 0.4599], ["O", 0.8452, 0.8912, 0.5024], ["O", 0.4073, 0.3897, 0.8967], ["Si", 0.7421, 0.5331, 0.5643], ["O", 0.6737, 0.3563, 0.6745], ["O", 0.9772, 0.8595, 0.705], ["O", 0.9547, 0.6667, 0.8534], ["O", 0.2479, 0.7025, 0.8195], ["O", 0.5445, 0.4768, 0.4938], ["O", 0.6289, 0.7213, 0.7106], ["O", 0.982, 0.8272, 0.5574], ["O", 0.888, 0.2951, 0.6702], ["O", 0.1262, 0.028, 0.5766], ["O", 0.2385, 0.997, 0.9442], ["O", 0.84, 0.4819, 0.885], ["Sn", 0.1093, 0.3602, 0.7165], ["Sn", 0.1345, 0.566, 0.79], ["Sn", 0.6495, 0.8341, 0.6064], ["O", 0.4406, 0.2659, 0.797], ["Sn", 0.4566, 0.8748, 0.9234], ["O", 0.8063, 0.012, 0.7057], ["O", 0.2068, 0.9124, 0.7486], ["Si", 0.3839, 0.7654, 0.5914], ["O", 0.9405, 0.688, 0.494], ["O", 0.3019, 0.1374, 0.7266], ["O", 0.5389, 0.8379, 0.7662], ["O", 0.8363, 0.6285, 0.5762], ["O", 0.5248, 0.5593, 0.9198], ["O", 0.343, 0.1259, 0.8465], ["O", 0.6028, 0.1059, 0.4365], ["O", 0.7613, 0.8703, 0.5688], ["O", 0.368, 0.7535, 0.6369], ["O", 0.2115, 0.4764, 0.6151], ["O", 0.9546, 0.2867, 0.8079], ["Sn", 0.1524, 0.8936, 0.9068], ["O", 0.0127, 0.2212, 0.5869], ["Si", 0.508, 0.9209, 0.8023], ["O", 0.3869, 0.8704, 0.8177], ["O", 0.2424, 0.3903, 0.7507], ["O", 0.3686, 0.376, 0.9756], ["Si", 0.0816, 0.1648, 0.4726], ["O", 0.9668, 0.2372, 0.4584], ["O", 0.2663, 0.7319, 0.4665], ["O", 0.0499, 0.4876, 0.5514], ["O", 0.2784, 0.8362, 0.5743], ["O", 0.137, 0.7382, 0.9259], ["Sn", 0.1345, 0.1398, 0.9346], ["O", 0.8, 0.8484, 0.7548], ["O", 0.7786, 0.5761, 0.6753], ["Si", 0.5401, 0.4015, 0.6788], ["Si", 0.2123, 0.6226, 0.4849], ["O", 0.7752, 0.5072, 0.521], ["O", 0.3114, 0.8471, 0.8919], ["O", 0.745, 0.7161, 0.4638], ["O", 0.7536, 0.2344, 0.9024], ["Sn", 0.982, 0.6527, 0.5462], ["O", 0.8008, 0.4426, 0.7945], ["O", 0.0702, 0.0386, 0.4564], ["Sn", 0.3168, 0.3395, 0.6233], ["O", 0.0859, 0.4583, 0.8318], ["Si", 0.0329, 0.1116, 0.5587], ["O", 0.0973, 0.8579, 0.8538], ["O", 0.7446, 0.3174, 0.4628], ["O", 0.0462, 0.7667, 0.7937], ["O", 0.0017, 0.2409, 0.951], ["O", 0.5574, 0.7586, 0.9555], ["O", 0.9074, 0.8099, 0.9138], ["O", 0.6287, 0.5622, 0.4262], ["Si", 0.8711, 0.9123, 0.5465], ["O", 0.6219, 0.9049, 0.8271], ["Sn", 0.6995, 0.4965, 0.4722], ["O", 0.1735, 0.0386, 0.807], ["O", 0.781, 0.4172, 0.5907], ["O", 0.1527, 0.0706, 0.8812], ["Sn", 0.4681, 0.5128, 0.5406], ["Si", 0.1141, 0.6289, 0.9519], ["O", 0.6442, 0.1395, 0.9749], ["O", 0.3939, 0.8842, 0.9788], ["Sn", 0.8142, 0.4329, 0.6499], ["O", 0.9136, 0.0395, 0.5547], ["O", 0.1085, 0.5199, 0.6935], ["O", 0.5138, 0.7707, 0.8833], ["O", 0.1251, 0.0236, 0.6869], ["O", 0.1594, 0.2469, 0.8326], ["O", 0.2098, 0.5314, 0.9498], ["O", 0.8358, 0.388, 0.968], ["Si", 0.2076, 0.1239, 0.8426], ["O", 0.4095, 0.9046, 0.4375], ["O", 0.1924, 0.234, 0.4605], ["O", 0.5979, 0.4459, 0.859], ["O", 0.4885, 0.2408, 0.9424], ["Sn", 0.7713, 0.2245, 0.7021], ["O", 0.2604, 0.2465, 0.9244], ["Sn", 0.3801, 0.729, 0.8539], ["Si", 0.8904, 0.929, 0.7335], ["Si", 0.6519, 0.6337, 0.6761], ["O", 0.0363, 0.8818, 0.6353], ["O", 0.4097, 0.5662, 0.8532], ["Si", 0.6195, 0.6418, 0.9381], ["O", 0.0026, 0.3009, 0.881], ["O", 0.3862, 0.3889, 0.4342], ["O", 0.9688, 0.4136, 0.7448], ["O", 0.8858, 0.3113, 0.5228], ["O", 0.7013, 0.9508, 0.6407], ["O", 0.5491, 0.0055, 0.916], ["Si", 0.5383, 0.8193, 0.7212], ["Sn", 0.7446, 0.8127, 0.8065], ["O", 0.2168, 0.2941, 0.6719], ["O", 0.7201, 0.665, 0.9082], ["O", 0.5039, 0.8237, 0.5804], ["O", 0.0766, 0.1607, 0.5187], ["Sn", 0.3666, 0.2816, 0.7482], ["O", 0.3054, 0.5378, 0.5084], ["Sn", 0.8807, 0.3321, 0.9179], ["O", 0.1135, 0.6655, 0.9963], ["O", 0.7967, 0.9864, 0.9475], ["Si", 0.0487, 0.3292, 0.8388], ["O", 0.3238, 0.1735, 0.6205], ["O", 0.1928, 0.8032, 0.6791], ["O", 0.9253, 0.8605, 0.9875], ["Sn", 0.947, 0.3651, 0.5714], ["O", 0.1494, 0.6626, 0.5265], ["O", 0.9166, 0.8354, 0.4354], ["Sn", 0.1264, 0.0615, 0.7489], ["Si", 0.9875, 0.7884, 0.8352], ["O", 0.9906, 0.5746, 0.9403], ["Sn", 0.1225, 0.8659, 0.5887], ["Si", 0.3278, 0.8342, 0.6725], ["Si", 0.8635, 0.7841, 0.4739], ["O", 0.4679, 0.3805, 0.6408], ["O", 0.0691, 0.2078, 0.7335], ["O", 0.9676, 0.0087, 0.7592], ["O", 0.3413, 0.9655, 0.6614], ["O", 0.5558, 0.5374, 0.6822], ["O", 0.555, 0.1806, 0.858], ["O", 0.4875, 0.3408, 0.7155], ["O", 0.1318, 0.5506, 0.4576], ["Sn", 0.0884, 0.5631, 0.6418], ["O", 0.5825, 0.9362, 0.7031], ["O", 0.6486, 0.1339, 0.6816], ["Si", 0.4871, 0.492, 0.8815], ["O", 0.0216, 0.9836, 0.9315], ["O", 0.9665, 0.4585, 0.6237], ["O", 0.4103, 0.7947, 0.707], ["Si", 0.9089, 0.9084, 0.945], ["O", 0.7987, 0.2587, 0.7542], ["Si", 0.462, 0.1593, 0.8259], ["Sn", 0.2242, 0.5384, 0.561], ["Si", 0.3717, 0.3175, 0.9336], ["O", 0.6089, 0.5551, 0.5704], ["Sn", 0.8864, 0.6455, 0.9045], ["Sn", 0.1983, 0.8562, 0.8008], ["Sn", 0.2663, 0.116, 0.6701], ["Si", 0.6835, 0.0013, 0.6824], ["O", 0.7021, 0.658, 0.8181], ["O", 0.1456, 0.1298, 0.9927], ["O", 0.8768, 0.8677, 0.8337], ["O", 0.6387, 0.6974, 0.6359], ["O", 0.4913, 0.055, 0.7958], ["O", 0.3533, 0.41, 0.5675], ["Si", 0.8811, 0.3266, 0.4776], ["O", 0.0978, 0.6714, 0.5977], ["Sn", 0.6122, 0.1553, 0.9114]]}, "structure_after_r2scan": {"lattice_angstrom": [[11.814, 0.0, 0.0], [0.0, 11.814, 0.0], [0.0, 0.0, 35.253]], "sites_fractional": [["Ga", 0.9895, 0.9696, 0.4205], ["Ga", 0.2673, 0.2996, 0.424], ["Ga", 0.9929, 0.502, 0.4304], ["Ga", 0.2933, 0.7979, 0.4218], ["Ga", 0.4953, 0.9942, 0.4154], ["Ga", 0.6932, 0.2028, 0.4226], ["Ga", 0.4877, 0.4731, 0.4108], ["Ga", 0.6997, 0.714, 0.4088], ["As", 0.1152, 0.3825, 0.3807], ["Sb", 0.3601, 0.1362, 0.3788], ["As", 0.1329, 0.8757, 0.3788], ["Sb", 0.3691, 0.63, 0.3773], ["As", 0.6221, 0.3558, 0.3748], ["Sb", 0.8663, 0.1178, 0.3815], ["As", 0.6151, 0.8692, 0.3729], ["Sb", 0.8796, 0.621, 0.3781], ["Ga", 0.0053, 0.2469, 0.3391], ["Ga", 0.2387, 0.0038, 0.3364], ["Ga", 0.0151, 0.7517, 0.337], ["Ga", 0.233, 0.4998, 0.3373], ["Ga", 0.5021, 0.2401, 0.3348], ["Ga", 0.7415, 0.9991, 0.3359], ["Ga", 0.5031, 0.7425, 0.3333], ["Ga", 0.7401, 0.4927, 0.337], ["As", 0.125, 0.125, 0.2932], ["Sb", 0.375, 0.375, 0.2932], ["As", 0.125, 0.625, 0.2932], ["Sb", 0.375, 0.875, 0.2932], ["As", 0.625, 0.125, 0.2932], ["Sb", 0.875, 0.375, 0.2932], ["As", 0.625, 0.625, 0.2932], ["Sb", 0.875, 0.875, 0.2932], ["Ga", 0.0087, 0.0, 0.2513], ["Ga", 0.2413, 0.25, 0.2513], ["Ga", 0.0087, 0.5, 0.2513], ["Ga", 0.2413, 0.75, 0.2513], ["Ga", 0.5087, 0.0, 0.2513], ["Ga", 0.7413, 0.25, 0.2513], ["Ga", 0.5087, 0.5, 0.2513], ["Ga", 0.7413, 0.75, 0.2513], ["As", 0.125, 0.375, 0.2094], ["Sb", 0.375, 0.125, 0.2094], ["As", 0.125, 0.875, 0.2094], ["Sb", 0.375, 0.625, 0.2094], ["As", 0.625, 0.375, 0.2094], ["Sb", 0.875, 0.125, 0.2094], ["As", 0.625, 0.875, 0.2094], ["Sb", 0.875, 0.625, 0.2094], ["Ga", 0.0087, 0.25, 0.1676], ["Ga", 0.2413, 0.0, 0.1676], ["Ga", 0.0087, 0.75, 0.1676], ["Ga", 0.2413, 0.5, 0.1676], ["Ga", 0.5087, 0.25, 0.1676], ["Ga", 0.7413, 0.0, 0.1676], ["Ga", 0.5087, 0.75, 0.1676], ["Ga", 0.7413, 0.5, 0.1676], ["As", 0.125, 0.125, 0.1257], ["Sb", 0.375, 0.375, 0.1257], ["As", 0.125, 0.625, 0.1257], ["Sb", 0.375, 0.875, 0.1257], ["As", 0.625, 0.125, 0.1257], ["Sb", 0.875, 0.375, 0.1257], ["As", 0.625, 0.625, 0.1257], ["Sb", 0.875, 0.875, 0.1257], ["Ga", 0.0075, 0.0058, 0.0849], ["Ga", 0.2417, 0.2496, 0.0817], ["Ga", 0.0093, 0.501, 0.0835], ["Ga", 0.247, 0.7436, 0.0842], ["Ga", 0.5093, 0.0034, 0.0831], ["Ga", 0.7363, 0.2545, 0.0827], ["Ga", 0.5073, 0.5027, 0.0818], ["Ga", 0.7393, 0.7494, 0.0831], ["As", 0.126, 0.3791, 0.0416], ["Sb", 0.3788, 0.1256, 0.039], ["As", 0.1394, 0.8867, 0.0498], ["Sb", 0.3744, 0.6239, 0.0377], ["As", 0.6225, 0.3779, 0.0395], ["Sb", 0.8684, 0.1247, 0.0428], ["As", 0.632, 0.887, 0.0417], ["Sb", 0.8682, 0.618, 0.043], ["Ga", 0.0206, 0.2332, 0.0054], ["Ga", 0.2494, 0.9888, 0.9993], ["Ga", 0.0059, 0.7698, 0.0171], ["Ga", 0.2567, 0.4782, 0.9958], ["Ga", 0.524, 0.2375, 0.9967], ["Ga", 0.7269, 0.0288, 0.9955], ["Ga", 0.4929, 0.7842, 0.004], ["Ga", 0.756, 0.4845, 0.996], ["Si", 0.0711, 0.8996, 0.6816], ["O", 0.712, 0.5957, 0.9618], ["Si", 0.8693, 0.3709, 0.7848], ["O", 0.3569, 0.6643, 0.5722], ["Sn", 0.713, 0.5338, 0.8478], ["O", 0.8559, 0.4612, 0.4603], ["O", 0.8208, 0.8991, 0.5037], ["O", 0.3878, 0.3905, 0.8995], ["Si", 0.7233, 0.5508, 0.5687], ["O", 0.6483, 0.3727, 0.678], ["O", 0.9724, 0.8556, 0.7096], ["O", 0.9314, 0.6642, 0.8603], ["O", 0.2369, 0.7074, 0.8187], ["O", 0.5348, 0.5342, 0.4954], ["O", 0.6065, 0.7234, 0.7144], ["O", 0.9585, 0.842, 0.5588], ["O", 0.8649, 0.3198, 0.6797], ["O", 0.0991, 0.0392, 0.5785], ["O", 0.2217, 0.9872, 0.9476], ["O", 0.8171, 0.4761, 0.8916], ["Sn", 0.0886, 0.3678, 0.7219], ["Sn", 0.1179, 0.571, 0.7917], ["Sn", 0.6266, 0.8714, 0.61], ["O", 0.4248, 0.2762, 0.8013], ["Sn", 0.4482, 0.873, 0.925], ["O", 0.7961, 0.9842, 0.7027], ["O", 0.1825, 0.9173, 0.7521], ["Si", 0.3664, 0.7917, 0.5928], ["O", 0.9154, 0.6942, 0.4967], ["O", 0.2906, 0.1522, 0.7293], ["O", 0.5259, 0.859, 0.7666], ["O", 0.8212, 0.6421, 0.5809], ["O", 0.5141, 0.5566, 0.9235], ["O", 0.3279, 0.1291, 0.849], ["O", 0.5973, 0.0914, 0.4349], ["O", 0.74, 0.8878, 0.5712], ["O", 0.3565, 0.7747, 0.6382], ["O", 0.1873, 0.4955, 0.6191], ["O", 0.9392, 0.2989, 0.8159], ["Sn", 0.1385, 0.886, 0.9095], ["O", 0.9892, 0.2334, 0.5879], ["Si", 0.494, 0.9322, 0.8045], ["O", 0.3743, 0.877, 0.8196], ["O", 0.2233, 0.3992, 0.7556], ["O", 0.3587, 0.3744, 0.9783], ["Si", 0.0699, 0.1816, 0.4742], ["O", 0.9678, 0.2701, 0.4603], ["O", 0.2395, 0.7259, 0.4632], ["O", 0.0319, 0.5016, 0.5537], ["O", 0.2583, 0.8611, 0.5775], ["O", 0.117, 0.7249, 0.9214], ["Sn", 0.1247, 0.1335, 0.9377], ["O", 0.7894, 0.8431, 0.7586], ["O", 0.7548, 0.5904, 0.6743], ["Si", 0.5141, 0.4204, 0.6821], ["Si", 0.1882, 0.6238, 0.4864], ["O", 0.7587, 0.5249, 0.5254], ["O", 0.2985, 0.8472, 0.894], ["O", 0.732, 0.7255, 0.4624], ["O", 0.7476, 0.226, 0.9041], ["Sn", 0.9641, 0.6658, 0.5493], ["O", 0.7947, 0.4666, 0.8051], ["O", 0.0496, 0.0563, 0.4575], ["Sn", 0.2869, 0.3553, 0.6266], ["O", 0.083, 0.4664, 0.8353], ["Si", 0.0107, 0.1252, 0.5595], ["O", 0.0784, 0.856, 0.8566], ["O", 0.7376, 0.2772, 0.4654], ["O", 0.0272, 0.7567, 0.7985], ["O", 0.9901, 0.2293, 0.953], ["O", 0.5608, 0.7558, 0.9551], ["O", 0.8746, 0.7944, 0.9244], ["O", 0.6228, 0.5726, 0.4252], ["Si", 0.8487, 0.9267, 0.5477], ["O", 0.6075, 0.9139, 0.8293], ["Sn", 0.6952, 0.5539, 0.4758], ["O", 0.1544, 0.0429, 0.8105], ["O", 0.7588, 0.4305, 0.593], ["O", 0.1394, 0.0698, 0.8841], ["Sn", 0.4493, 0.538, 0.5428], ["Si", 0.1022, 0.6253, 0.9524], ["O", 0.6337, 0.1405, 0.9768], ["O", 0.3899, 0.8795, 0.9794], ["Sn", 0.7943, 0.4461, 0.6511], ["O", 0.8909, 0.0549, 0.5532], ["O", 0.0879, 0.5209, 0.6983], ["O", 0.5008, 0.7696, 0.8844], ["O", 0.1079, 0.0336, 0.6911], ["O", 0.146, 0.2511, 0.8362], ["O", 0.1978, 0.5277, 0.9515], ["O", 0.8277, 0.3701, 0.9728], ["Si", 0.1924, 0.1274, 0.846], ["O", 0.4016, 0.8935, 0.4372], ["O", 0.1891, 0.2367, 0.4626], ["O", 0.573, 0.4538, 0.8597], ["O", 0.4828, 0.2466, 0.944], ["Sn", 0.7423, 0.2641, 0.712], ["O", 0.2534, 0.2373, 0.9287], ["Sn", 0.3649, 0.735, 0.8549], ["Si", 0.8758, 0.9221, 0.7352], ["Si", 0.6303, 0.6517, 0.6761], ["O", 0.0207, 0.8937, 0.639], ["O", 0.3819, 0.5719, 0.8596], ["Si", 0.6152, 0.6449, 0.9325], ["O", 0.0022, 0.3169, 0.8871], ["O", 0.3854, 0.3895, 0.4365], ["O", 0.9565, 0.427, 0.7541], ["O", 0.8655, 0.325, 0.5247], ["O", 0.6727, 0.0032, 0.6391], ["O", 0.5324, 0.008, 0.9164], ["Si", 0.5233, 0.8298, 0.7224], ["Sn", 0.7264, 0.8155, 0.8096], ["O", 0.1911, 0.3038, 0.6762], ["O", 0.6973, 0.6616, 0.8946], ["O", 0.4856, 0.8516, 0.5819], ["O", 0.0604, 0.1739, 0.5202], ["Sn", 0.3517, 0.2956, 0.7526], ["O", 0.2837, 0.5485, 0.5119], ["Sn", 0.8702, 0.3269, 0.921], ["O", 0.1107, 0.6796, 0.9945], ["O", 0.7834, 0.9867, 0.9501], ["Si", 0.0413, 0.3394, 0.844], ["O", 0.2912, 0.1893, 0.6224], ["O", 0.1822, 0.8167, 0.6811], ["O", 0.9183, 0.8741, 0.9935], ["Sn", 0.928, 0.3796, 0.5727], ["O", 0.1276, 0.6766, 0.5259], ["O", 0.9073, 0.8457, 0.4377], ["Sn", 0.1031, 0.0669, 0.7529], ["Si", 0.9676, 0.7813, 0.84], ["O", 0.9773, 0.5667, 0.9458], ["Sn", 0.0997, 0.8779, 0.591], ["Si", 0.3151, 0.8508, 0.6746], ["Si", 0.8505, 0.7958, 0.4753], ["O", 0.4375, 0.3768, 0.6478], ["O", 0.049, 0.2155, 0.7394], ["O", 0.9448, 0.0117, 0.7605], ["O", 0.3265, 0.9835, 0.6649], ["O", 0.5319, 0.5552, 0.6762], ["O", 0.54, 0.1872, 0.8616], ["O", 0.4711, 0.3736, 0.7226], ["O", 0.1043, 0.5419, 0.4631], ["Sn", 0.0608, 0.5817, 0.6478], ["O", 0.5698, 0.9365, 0.6988], ["O", 0.6436, 0.1422, 0.6982], ["Si", 0.4652, 0.4941, 0.8848], ["O", 0.0047, 0.9715, 0.9317], ["O", 0.948, 0.4631, 0.6261], ["O", 0.3941, 0.8075, 0.7092], ["Si", 0.8929, 0.9051, 0.9496], ["O", 0.7764, 0.2845, 0.7641], ["Si", 0.447, 0.1677, 0.8294], ["Sn", 0.2048, 0.5646, 0.5656], ["Si", 0.3607, 0.3154, 0.9365], ["O", 0.59, 0.5723, 0.5747], ["Sn", 0.8644, 0.6337, 0.912], ["Sn", 0.1762, 0.8596, 0.8039], ["Sn", 0.2468, 0.1312, 0.6737], ["Si", 0.6737, 0.014, 0.6852], ["O", 0.6704, 0.6632, 0.8149], ["O", 0.1363, 0.1257, 0.9958], ["O", 0.8596, 0.8641, 0.8378], ["O", 0.6246, 0.7341, 0.6396], ["O", 0.4769, 0.066, 0.7987], ["O", 0.3391, 0.4374, 0.5725], ["Si", 0.8563, 0.3292, 0.4792], ["O", 0.0849, 0.689, 0.596], ["Sn", 0.6025, 0.1553, 0.914]]}, "definitions": "The barrier for holes is the channel's valence edge less the insulator's, and that for electrons is the insulator's conduction edge less the channel's. By our own rule, the glass's valence edge passes over one filled level for every 20 anions, which in oxides usually puts it 0.2 to 0.7 eV under the highest, and with nitrogen can put it further. Its conduction edge passes over up to as many empty levels that are spread over fewer than ten atoms.", "notes_on_the_results": {"why_null": "Most of this design's stacks have no gap, so charge can cross their interfaces and pin the line-up. The mean barriers are left null, as are those of each stack with no gap."}, "run_times": ["r²SCAN and HSE06 on the channel's crystal in our DFT code (8 atoms): 91 s on 16 vCPUs (AMD EPYC).", "melt, quench and vibrations of the glass with PET-MAD, 6 runs (114 atoms): 2,376 to 2,597 s each on 4 vCPUs (AMD EPYC).", "r²SCAN relaxation of the glass in our DFT code, 6 runs (114 atoms): 171 to 1,532 s each on 16 vCPUs (AMD EPYC, Intel Xeon).", "levels of the glass in our DFT code, once with HSE06 and twice with dielectric-dependent PBE0, 6 runs (114 atoms): 334 to 746 s each on 16 vCPUs (AMD EPYC, Intel Xeon).", "melt and quench of the insulator on the channel with PET-MAD, 10 runs (256 atoms): 455 to 1,346 s each on 16 vCPUs (AMD EPYC, Intel Xeon).", "r²SCAN relaxation of the stack in our DFT code, 10 runs (256 atoms): 299 to 738 s each on 16 vCPUs (AMD EPYC, Intel Xeon)."]}